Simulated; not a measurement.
{"formula": "CaSeO4", "space_group": "Cmce", "property": "pair of antisites", "of": {"defect": "O and Se on each other's sites", "ends_as": "another defect, in which an exchanged atom lies far from the site that it was given", "charge": 0}, "method": {"name": "r²SCAN supercell, relaxed in a fixed cell", "program": "dft", "known_error": "It wasn't checked against measurement; in our tests larger cells changed it by up to 0.52 eV, and may change it by more where the two atoms aren't neighbours or leave their sites."}, "notes": ["Two nearby atoms of unlike elements, from among O and Se, were exchanged in a supercell of 96 atoms that repeats every 10.3 Å, and all atoms were relaxed in the fixed cell.", "Only the neutral defect was calculated, though in a crystal with a gap a charged one may cost less.", "An element's sites are numbered in the order in which the structure lists them.", "The remaining notes are on the crystal's structure and ground state.", "The gap in r²SCAN is typically 20 to 30% too narrow, by our tests."], "structure": {"cell": {"a": 7.204, "b": 14.414, "c": 6.376}, "sites": [["Ca", "8f", 0, 0.1247, 0.1204], ["Se", "8f", 0, 0.1233, 0.6165], ["O", "8f", 0, 0.0389, 0.7899], ["O", "8f", 0, 0.2184, 0.759], ["O", "16g", 0.1786, 0.1192, 0.4563]], "relaxed_in": "r²SCAN", "starting_structure": "a calculated one from the Materials Project"}, "values": {"energy_to_exchange_two_nearby_atoms_eV": 9.82}, "ground_state": {"method": "r²SCAN", "program": "dft", "energy_above_hull_meV_per_atom": 0, "magnetic_order": "none"}, "notes_on_the_results": {"notes": ["The cheapest pair is O1–Se (3.85 Å), whose exchange takes 9.82 eV.", "The exchanged Se ends 1.4 Å from the site that it was given, so the energy is that of what the swap turns into, and not of a plain pair of antisites. The distances that shorten by 0.4 Å or more, to under 3.6 Å, are 1 O–Se from 3.05 to 1.71 Å, 1 Ca–Se from 4.44 to 3.45 Å, 1 O–Se from 3.42 to 2.52 Å, 1 O–Se from 3.85 to 2.86 Å, 1 O–Se from 3.64 to 3.08 Å, 1 O–Se from 3.85 to 3.25 Å and 3 more, which may include new bonds. In all, 1 Se and 2 O move by 0.6 to 1.4 Å.", "The crystal's gap in r²SCAN is 4.56 eV, and the swap leaves 4.0 electrons in it, about 0.5 eV above the valence band, and 2.0 electrons in it, about 0.9 eV above the valence band, and 2.0 electrons in it, about 1.3 eV above the valence band, and 2.0 electrons in it, about 1.8 eV above the valence band, and 2.0 empty states in it, about 3.8 eV above the valence band. Further filled levels lie up to about 0.1 eV above the valence band.", "A learned potential (PET-OMat) gave DFT its first guesses, and found no other low minimum by pushing the atoms around this pair, leaving aside any in which it goes back. Also relaxed: O2–Se (1.64 Å), 0.52 eV higher; O3–Se (1.64 Å), 0.89 eV higher; O1–Se (1.64 Å), 0.99 eV higher. A further pair was relaxed only with that potential, which puts O1–Se (3.49 Å) higher, though it can misrank them. The relaxation kept any symmetry that the pair has, which may be all that stops its atoms from going back."]}, "run_times": {"this_property": ["The learned potential PET-OMat, relaxations of a supercell with an antisite pair, 2 runs (96 atoms): 2.6 min (2 defect positions) and 4.2 min (3 defect positions) on 16 vCPUs (Intel Xeon).", "r²SCAN relaxation in a fixed cell, 7 runs (96 atoms, 9 k-points): from 49 s (5 steps) to 2.0 min (10 steps) on 16 vCPUs (AMD EPYC), summing to 9.2 min.", "r²SCAN single point, 13 runs: from 16 s (24 atoms, 64 k-points) to 76 s (96 atoms, 9 k-points, spin-polarised) on 16 vCPUs, summing to 13 min.", "r²SCAN single point (24 atoms, 36 k-points): 16 s on 4 vCPUs (AMD EPYC).", "Together these used 7.8 vCPU-hours.", "Its runs, timed or not, include those on the perfect crystal."]}}